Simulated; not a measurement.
{"step": "MoO2I2* → MoO2I* + I*", "face": "hexagonal MoSi₂(10-11)", "about": "Part of a network of reactions for the thermal atomic layer deposition of MoSi2 on itself. The slab was cut from the crystal at rev-vdW-DF2's lattice (a = 4.612, c = 6.600 Å), and is 6.8 Å thick, with its lowest 45% of atoms held and Si outermost. In rev-vdW-DF2 it had the lowest surface energy, by only 0.7%, of 24 endings of 6 low-index faces that aren't polar, each in its smallest cell, at chemical potentials midway between those of the film's equilibria with its two neighbouring solids. In rev-vdW-DF2's tests of this slab with Cl, CO and an adatom, a finer k-mesh than the energies' moved an energy of adsorption by up to 0.02 eV (1.5%), a wider cell (where the site was the same) by 0.02 eV (1.3%), and more held layers by 0.03 eV (2.0%), where the percentages are of those energies' mean size. The solid MoSi2 of a cycle's reactions is the usual form, against which this one's static energy is +0.028 eV an atom in rev-vdW-DF2. The film is taken to be this form of the crystal, though it may grow in another, or be amorphous.", "method": "Plane-wave PAW DFT in our DFT code. rev-vdW-DF2 made the structures and vibrations, from starts that learned potentials proposed, and r²SCAN+rVV10, optB88-vdW and RPBE are single points on those structures. optB88-vdW is close kin to rev-vdW-DF2, so their agreement shows little, and RPBE has no dispersion, so it binds large fragments too weakly. A star marks what is adsorbed. Each fragment is alone in its cell on a clean face, where a film that grows is crowded and rough. Energies are electronic, with no zero-point energy unless they say so. The slab is Mo18Si42, with its lowest 27 atoms held, in a cell of 1.07 nm² by 22.5 Å, with a dipole correction. Its k-mesh is 2×2 shifted for structures and 3×3 for energies, which are extrapolated from a Gaussian smearing of 0.2 eV. Each energy had a search for lower electronic states. rev-vdW-DF2's also tested for a magnet, and the other methods have spin only where it found one. Wavenumbers are with the slab held still, so by the reduced mass the stretch of a bond to one of its atoms is too low, by up to about half where that atom is much the lighter. Reactants and products are each at their lowest found, and apart, from runs that aren't among those timed here. For a metal complex that any cycle doses, a whole silane, H2, O2, O3 and N2O, that is only among the forms in which it lands from the gas. Free molecules and solids were relaxed in rev-vdW-DF2 too, in cells and meshes of their own, and each method has one cutoff for them and the slab. Atoms count as bonded within 1.22 times the sum of their covalent radii plus 0.1 Å, and hollows of different stacking aren't told apart.", "search": "The learned potential PET-MAD began 18 scans and 40 guesses with the bonds half made, and refined the lowest, which it also tried at 24 other places. Another learned potential climbed from 32 copies of the lowest tops. DFT tried 4 of the lowest paths, and a lower one may exist. Moves between sites and conformers are taken to be faster than the step. One calculator jumped between all these structures, which is the likely cause of any warning on its trajectory's energy.", "known_errors": ["Against 15 barriers of small molecules on Ru, Rh, Ir and NiAl, derived from measurements (three are those of functionals that match molecular beams, one of them RPBE), the mean absolute error was 0.41 eV (46% of the mean size) in rev-vdW-DF2, 0.50 (55%) in r²SCAN+rVV10, 0.35 (39%) in optB88-vdW and 0.16 (18%) in RPBE. On average rev-vdW-DF2 put the 7 from the gas 0.56 eV (77%) too low, the 5 splittings on the surface 0.29 eV (31%) too low and the 3 recombinations 0.28 eV (22%) too high. In rev-vdW-DF2, 29 differences between them of over 0.2 eV (0.87 on average) were 58% off, and 86% had the right sign. So rev-vdW-DF2 missed our pass mark (0.2 eV and 25%, with differences under 50% off and 85% right in sign). RPBE met it. Trends between faces are barely tested. No measured case had a halogen, a precursor or a large ligand, or was on Mo or a silicide.", "In all 26 whole reactions that were checked against tabulated enthalpies (of metal halides, carbonyls and RuO₄), all four methods put the way from the gaseous precursor to the film too far uphill, by a mean 1.6 to 1.9 eV a molecule (47% to 57% of the mean size). Their spread doesn't show this error, and how it's shared among the steps is unknown.", "A random 162 steps were searched again on PET-MAD alone, about three times as hard and from another seed. In rev-vdW-DF2 its top was over 0.1 eV lower (about 14% of a typical barrier) in 24, and that much higher in 11. Only 10 of the lower ones were converged saddles that lead to the products, and those were at most 0.5 eV lower.", "As a test of the program alone, VASP made r²SCAN+rVV10 single points on the same structures for 1099 steps of smaller fragments without spin. Its barriers differed from our DFT code's by a mean 0.004 eV (0.6% of their mean size), and by at most 0.03."], "outcome": "The top is a saddle that was converged on DFT's forces, with a negative curvature along its mode. DFT relaxations from its two sides gave the structures before and after it. Those could stop at 0.05 eV/Å, so either may be a shelf and no true minimum.", "top_above_the_reactants_eV": {"rev-vdW-DF2": 0.05, "r²SCAN+rVV10": 0.03, "optB88-vdW": 0.04, "RPBE": -0.01, "range": "0.06 eV, of values near zero (0.02 eV without RPBE)"}, "top_above_the_free_molecule_eV": {"rev-vdW-DF2": -3.57, "r²SCAN+rVV10": -4.03, "optB88-vdW": -3.56, "RPBE": -1.71, "range": "2.32 eV, 72% of their mean size (0.47 eV without RPBE)", "signs": "agree"}, "reaction_energy_eV": {"rev-vdW-DF2": -0.55, "r²SCAN+rVV10": -0.6, "optB88-vdW": -0.57, "RPBE": -0.54, "range": "0.06 eV, 11% of their mean size (0.05 eV without RPBE)", "signs": "agree"}, "rates": {"about": "By transition-state theory, at kT/h over the highest in free energy of the top and the two sides, with no tunnelling, diffusion or count of equivalent paths. Where two fragments meet, a constant is per site, and is to be multiplied by both coverages. The adsorbate's atoms vibrate harmonically on a rigid slab, with imaginary modes and those under 50 cm⁻¹ raised to that, which understates the entropy of what is loosely bound.", "°C": [200, 300, 400], "forward": {"rev-vdW-DF2_zero_point_change_to_the_top_eV": 0.0, "rev-vdW-DF2_prefactor_over_the_top_at_300_°C_per_s": "1.7e+12", "log10_rate_constant_per_s": {"rev-vdW-DF2": [11.8, 11.9, 11.9], "r²SCAN+rVV10": [12.0, 12.0, 12.1], "optB88-vdW": [11.8, 11.9, 12.0], "RPBE": [12.4, 12.4, 12.4], "range": [0.6, 0.5, 0.5], "range_without_RPBE": [0.2, 0.1, 0.2]}}, "backward": {"rev-vdW-DF2_zero_point_change_to_the_top_eV": 0.0, "rev-vdW-DF2_prefactor_over_the_top_at_300_°C_per_s": "2.1e+12", "log10_rate_constant_per_s": {"rev-vdW-DF2": [6.0, 7.1, 7.9], "r²SCAN+rVV10": [5.7, 6.9, 7.7], "optB88-vdW": [5.9, 7.0, 7.8], "RPBE": [6.8, 7.8, 8.5], "range": [1.1, 0.9, 0.8], "range_without_RPBE": [0.3, 0.2, 0.2]}}, "from_the_gas": {"about": "Of an ideal gas that is trapped at every collision, and then either leaves or takes this step, on 15 sites a nm².", "collisions_per_site_and_s_at_10_Pa": [4100.0, 3800.0, 3500.0], "log10_chance_per_collision": {"rev-vdW-DF2": [0.0, 0.0, 0.0], "r²SCAN+rVV10": [0.0, 0.0, 0.0], "optB88-vdW": [0.0, 0.0, 0.0], "RPBE": [0.0, 0.0, 0.0], "range": [0.0, 0.0, 0.0], "range_without_RPBE": [0.0, 0.0, 0.0]}}}, "in_rev-vdW-DF2": {"apart": {"MoO2I2*": "Mo to 2 Mo and 3 Si; I to 1 Si; O to 1 Si; O to 1 Mo and 1 Si", "MoO2I*": "Mo to 2 Mo and 3 Si; O to 1 Si; O to 1 Mo and 1 Si", "I*": "I to 1 Mo and 1 Si"}, "along_the_path": {"before": {"eV_against_the_top_on_the_structures_mesh": -0.05, "parting_Mo1–I3_Å": 3.03, "bonded": "Mo to 2 Mo and 3 Si; I to 1 Si; O to 1 Si; O to 1 Mo and 1 Si"}, "top": {"eV_against_the_top_on_the_structures_mesh": 0.0, "parting_Mo1–I3_Å": 3.57, "bonded": "Mo to 2 Mo and 3 Si; I to 1 Si; O to 1 Si; O to 1 Mo and 1 Si"}, "after": {"eV_against_the_top_on_the_structures_mesh": -0.12, "parting_Mo1–I3_Å": 4.49, "bonded": "Mo to 2 Mo and 3 Si; I to 2 Si; O to 1 Si; O to 1 Mo and 1 Si"}}, "at_the_top": {"bonds_to_the_slab_Å": {"Mo1–Si(s)": [2.51, 3.02, 3.1], "Mo1–Mo(s)": [2.81, 2.93], "I3–Si(s)": [2.53], "O4–Si(s)": [1.69], "O5–Si(s)": [1.75], "O5–Mo(s)": [2.16]}, "own_bonds_Å": {"Mo1–I2": 2.65, "Mo1–O4": 1.92, "Mo1–O5": 1.94}, "bader_charge_e": -2.04, "bader_charges_e": {"Mo1": 1.25, "I2": -0.33, "I3": -0.38, "O4": -1.3, "O5": -1.29}, "work_function_eV": {"clean": 5.07, "with_it": 4.91}, "d_band_centre_of_the_bonded_atoms_when_clean_eV": -0.19, "largest_move_of_a_slab_atom_Å": 0.54, "wavenumbers_cm-1": "24i 33 36 55 87 127 129 174 234 260 325 409 494 596 610", "structure_Å": "Mo1 0.00 0.00 0.92; I2 0.85 1.45 2.97; I3 2.63 -2.04 2.23; O4 -0.89 -1.71 0.98; O5 -1.72 0.82 0.55; Mo(s) 0.64 -1.07 -1.73; Mo(s) -0.75 1.75 -1.15; Si(s) -1.47 -2.34 -0.48; Si(s) 1.72 1.17 -0.49; Si(s) 2.58 -1.16 -0.14; Si(s) -3.32 0.27 0.12"}}, "doubts": ["Some of these results are doubtful; see the notes after them."], "notes_on_the_results": {"doubts": ["I* moves an atom of the slab by 0.85 Å, so it doesn't simply lie on the face as that was cut.", "On PET-MAD the molecule broke as it landed in 28 of 112 tries, so it probably also has a faster way to split than this one."]}, "run_times": ["a search for a fragment's poses with the learned potential PET-MAD (65 atoms): 796 s on 16 vCPUs (Intel Xeon).", "a search for a step's saddles with the learned potential PET-MAD (65 atoms): 469 s on 16 vCPUs (AMD EPYC).", "rev-vdW-DF2 search for a saddle and its ends in our DFT code, with the learned potential PET-MAD choosing the steps, 2 runs (65 atoms): 227 to 1,693 s each on 16 vCPUs (AMD EPYC, Intel Xeon).", "rev-vdW-DF2 relaxation of a slab in our DFT code (60 atoms): 35 s on 16 vCPUs (Intel Xeon).", "rev-vdW-DF2 single point on a slab in our DFT code, with a search for lower electronic states, 3 runs (60 to 65 atoms): 17 to 297 s each on 16 vCPUs (AMD EPYC, Intel Xeon).", "r²SCAN+rVV10 single point on a slab in our DFT code, with a search for lower electronic states, 2 runs (60 to 65 atoms): 61 to 173 s each on 16 vCPUs (AMD EPYC, Intel Xeon).", "optB88-vdW single point on a slab in our DFT code, with a search for lower electronic states, 2 runs (60 to 65 atoms): 101 to 117 s each on 16 vCPUs (Intel Xeon).", "RPBE single point on a slab in our DFT code, with a search for lower electronic states, 2 runs (60 to 65 atoms): 34 to 40 s each on 16 vCPUs (Intel Xeon).", "searches for saddles and their ends with a learned potential, and not DFT (65 atoms): 21 s on one shared H100.", "rev-vdW-DF2 force constants of an adsorbate by finite differences in our DFT code (65 atoms): 541 s on 16 vCPUs (Intel Xeon)."]}